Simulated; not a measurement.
{"formula": "MgCuAs2", "space_group": "Fmmm", "property": "optical response and colour of a metal", "method": {"name": "r²SCAN", "program": "dft", "known_error": "In our tests on 21 metals, its reflectance near 633 nm missed the measured one by 4 percentage points in the median, but by 19 to 28 in copper, TiN and AuAl₂, and in an earlier test by 38 in VN."}, "notes": ["The spectrum is that of independent particles, without local fields or spin–orbit coupling. The free electrons' damping isn't calculated, but taken as 0.1 eV. The transitions between bands are smeared by 0.1 eV, and their lifetimes, which would smooth peaks and dips, are left out.", "A reflectance is a flat surface's at normal incidence, and the colour is that of its mirror reflection in daylight. They and ε are means over polarisations. The film is free-standing and has that mean ε, and the sunlight is AM1.5G. The sphere is far smaller than the wavelength, and a value for a range is a mean over photon energy. The dip is the lowest clear local minimum from 390 to 750 nm, and its place is only rough.", "r²SCAN puts the filled d bands of Cu too high, so any transitions from them begin too low, in a true metal by some tenths of an eV.", "The lowest plasmon is taken as the first energy at which ε₁ rises through zero with an ε₂ under 2, or under 5 if that zero is sharp. The strongest peak of energy loss can lie far higher. Over 8 eV ε₁ often grazes zero, so the plasmon can be many eV wide, and another zero could have counted. Its energy hasn't been tested against measurement."], "values": {"unscreened_plasma_energy_of_free_electrons_eV": 4.34, "least_unscreened_plasma_energy_over_polarisations_eV": 2.46, "polarisation_of_plasmon_and_onset": "along a", "lowest_plasmon_eV": 16.62, "interband_onset_eV": null, "reflectance_percent": {"450 nm": 35, "550 nm": 37, "633 nm": 43, "650 nm": 47}, "permittivity_at_633_nm": {"ε1": -3.5, "ε2": 8.0}, "dip_in_reflectance": {"wavelength_nm": 590, "reflectance_percent": 33}, "interband_ε2": {"0.5 eV": 51, "0.75 eV": 34, "1 eV": 29, "1.25 eV": 24, "1.5 eV": 16, "2 eV": 7.1, "3 eV": 11, "5 eV": 9.6}, "plasmonic_quality_−ε1/ε2_at_633_nm": 0.44, "colour_CIELAB": {"L*": 67, "a*": 2, "b*": 1, "C*": 2}, "sunlight_absorbed_by_an_opaque_piece_percent": 45, "daylight_through_a_10_nm_film_percent": 53, "width_of_hyperbolic_range_eV": 0.0, "absorption_of_a_small_sphere_in_water_um2_per_um3": {"400 to 700 nm": 17, "700 to 1350 nm": 8.3}, "mean_interband_ε2_from_800_to_2500_nm": 29}, "structure": {"cell": {"a": 5.319, "b": 5.638, "c": 19.252}, "sites": [["Mg", "8i", 0, 0, 0.1336], ["Cu", "8f", 0.25, 0.25, 0.25], ["As", "8h", 0, 0.2149, 0], ["As", "8i", 0, 0, 0.3329]], "relaxed_in": "r²SCAN", "starting_structure": "a calculated one from the Alexandria database"}, "ground_state": {"method": "r²SCAN", "program": "dft", "energy_above_hull_meV_per_atom": 130, "magnetic_order": "none"}, "notes_on_the_results": {"notes": ["The free electrons' plasma energy is 4.34 eV (5.6 along a, 4.4 along b and 2.5 along c). The plasmon is given for light polarised along a, where the crystal conducts best. That polarisation's ε₁ first rises through zero at 1.13 eV, but with an ε₂ of 21 that is too damped to count as a plasmon. The lowest zero that is sharp, or has little loss, is the plasmon at 16.62 eV. By axis, the lowest plasmons are: none under 8 eV (a zero at 1.13 eV is too damped) along a, none under 8 eV (a zero at 1.84 eV is too damped) along b and 2.01 eV (a zero at 0.35 eV is too damped) along c.", "Up to 8 eV, the mean ε₂ of the transitions between bands has a local peak of 16 at 3.3 eV. For light polarised along a, the ε₂ of the transitions between bands is already over 1 at 0.3 eV, the lowest energy that is looked at, so no onset is given. A clear window, in which it stays under 1 just above the plasmon, is looked for only where the plasmon lies under 5 eV.", "At 633 nm, by axis, ε is −11 + 15i along a, 1.8 + 5.8i along b and −1.1 + 3.2i along c. Depending on the polarisation, it reflects 67% along a, 28% along b and 34% along c, a contrast of 39 points.", "Between 0.5 and 5 eV, a small sphere of it in water absorbs with its most prominent peak at 1.89 eV, where its cross-section for each volume is 27 μm² per μm³ and ε is −2.4 + 3.9i for the polarisation that absorbs most. By 5 eV that cross-section has risen further, to 54. The sphere's plasmon needs ε₁ near −3.5 and a small ε₂.", "From 1.84 eV to 2.70 eV, ε₁ is negative for one polarisation and positive for another, and that is the widest of several such stretches. But to count as hyperbolic it has to be larger in size than ε₂ in both, and no such range is 0.05 eV wide. Within that stretch it comes nearest at 2.08 eV, where ε is −9.4 + 12i along a, 4.2 + 5.0i along b and 1.7 + 2.2i along c."]}, "run_times": {"this_property": ["r²SCAN single point with independent-particle optics (8 atoms, 448 k-points, 112-point k-mesh for the optics, 103 bands, k·p interpolation between the k-points): 90 s on 4 vCPUs (AMD EPYC)."]}}